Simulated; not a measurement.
{"formula": "CdMn3Cl8", "space_group": "R-3m", "property": "band gap", "method": {"name": "HSE06, without phonons or spin–orbit coupling", "program": "dft"}, "notes": ["Whether the gap is direct is judged in the zone of the magnetic cell, which is twice as large as the crystal's primitive cell and folds its bands.", "Excitations within a partly filled d shell can absorb light far below this gap.", "The remaining notes are on the crystal's structure and ground state.", "r²SCAN+U+rVV10 can choose the wrong magnetic order, or give one to a crystal that really has none."], "structure": {"cell": {"a": 7.459, "c": 17.439}, "sites": [["Cd", "3a", 0, 0, 0], ["Mn", "9e", 0.5, 0, 0], ["Cl", "6c", 0, 0, 0.2538], ["Cl", "18h", 0.1621, 0.8379, 0.5861]], "relaxed_in": "r²SCAN+U+rVV10 (U = 1.7 eV on Mn)", "starting_structure": "a calculated one from the Alexandria database"}, "values": {"band_gap_eV": 4.55, "gap_type": "direct", "least_direct_gap_eV": 4.55, "sizes_of_the_largest_moments_within_atomic_spheres_μB": {"Mn": 4.51}}, "ground_state": {"method": "r²SCAN+U+rVV10", "program": "dft", "energy_above_hull_meV_per_atom": 3, "band_gap_eV": 3.75, "magnetic_order": "antiferromagnetic"}, "notes_on_the_results": {"notes": ["The remaining notes are on the crystal's structure and ground state.", "The crystal's relaxation began in space group C2/m with 12 atoms in the primitive cell, and ended within 0.03 Å of the higher symmetry of space group R-3m."], "on_the_method": {"known_error": "We have no test on such salts of divalent manganese, and in our tests on ten ionic halides without moments, to which it gave 4 to 6 eV, HSE06 was 1.1 to 2.6 eV narrower than the measured band gap."}}, "run_times": {"this_property": ["HSE06 single point with band energies (24 atoms, 15 k-points, bands at 5 k-points, spin-polarised): 79 s on 16 vCPUs (AMD EPYC)."]}}